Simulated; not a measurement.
{"formula": "Re2C", "space_group": "P6_3/mmc", "property": "the bulk modulus, at the volume where the RPA's energy is least", "method": {"name": "the RPA on the bulk modulus, starting from the crystal as relaxed in r²SCAN", "program": "VASP 6.6.1; our DFT code", "by_quantity": ["bulk modulus: RPA"], "in_general": "Exact exchange plus correlation in the random-phase approximation (RPA), on r²SCAN's orbitals (usually PBEsol's with Na), at five volumes, without vibrations. The ground state's method gives the curve's shape. Against measurements listed by Goldzak et al. (2022) and Levämäki et al. (2014), it missed on average by 2% for seven simple insulators, 4% for ten nonmagnetic transition metals and 7% for five soft metals. r²SCAN missed by 3, 8 and 6%. VASP gives the exchange and correlation energies, or our DFT code for a soft metal, and the other repeats them only in a separate check. Our own scripts choose the cells, combine and extrapolate the runs, and fit the curve.", "caveats": ["VASP freezes the 4f shell of Re, which can tilt the RPA's energy with the volume. In our tests at two volumes 15% apart, VASP favoured the smaller more than a second program, our DFT code, did, by 25 meV per atom in HfO₂, 11 in KTaO₃ and 15 in WO₃.", "The error allows for that.", "The error is judged from the energies' scatter and their changes with the settings, and from the error of the volume, on which a modulus depends steeply. It leaves out the RPA's own error."]}, "notes": ["VASP calculated the energy by the RPA, with exact exchange, on r²SCAN's orbitals, at 9.43, 10.42, 11.51, 12.72 and 14.06 Å³ per atom. The cell's shape changes as it does under a slight pressure in r²SCAN. At each volume, r²SCAN relaxed the atoms.", "VASP freezes the 4f shell of Re, which can tilt the RPA's energy with the volume. In our tests at two volumes 15% apart, VASP favoured the smaller more than a second program, our DFT code, did, by 25 meV per atom in HfO₂, 11 in KTaO₃ and 15 in WO₃. The error allows for that.", "The error is judged from the energies' scatter and their changes with the settings, and from the error of the volume, on which a modulus depends steeply. It leaves out the RPA's own error. The calculations went as far as 72 k-points, with reduced cutoffs on the finest mesh."], "values": {"bulk_modulus_by_the_RPA_in_GPa": 403}, "structure": {"cell": {"a": 2.846, "c": 9.848}, "sites": [["Re", "4f", "1/3", "2/3", 0.6083], ["C", "2c", "1/3", "2/3", 0.25]], "relaxed_in": "r²SCAN", "starting_structure": "a calculated one from the Materials Project"}, "notes_on_the_results": {"notes": ["Bulk modulus by the RPA: 403 ± 24 GPa, at zero pressure and without vibrations. That is at 11.41 Å³ per atom, where its energy is least.", "From the same cells r²SCAN gives 421 GPa, at its own 11.51 Å³ per atom. The two methods' own moduli differ by no more than the error, so this doesn't settle which is the larger.", "At those volumes the RPA's energy lies 603, 134, 0, 147 and 531 meV per atom above the lowest of them, and r²SCAN's figures are 713, 164, 0, 139 and 512.", "r²SCAN's curve is scaled and tilted to fit the RPA's energies, which scatter about it by 9.1 meV per atom. The symmetry is kept, so nothing here tests whether the crystal is stable."], "on_the_method": {"uncertainty_of_the_calculation": {"bulk modulus": "23 GPa"}}}, "run_times": {"this_calculation": ["Our DFT code, r²SCAN relaxation in a fixed cell, 7 runs (6 atoms, 1,445 k-points): from 5 s (1 step) to 16 s (3 steps) on 4 vCPUs, summing to 67 s."]}}